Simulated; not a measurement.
{"formula": "Cs2PuI5Cl", "space_group": "Cm", "property": "relaxed structure and formation energy", "method": {"name": "r²SCAN+U (U = 1 eV on Pu)", "program": "dft", "known_error": "On 18 oxides and halides of Np and Pu in our tests, each left out of the fit of its elements' energies, it missed measured formation enthalpies by 0.04 eV per atom on average, but, partly against estimated enthalpies, it put some halides 0.05 to 0.27 too low."}, "notes": ["A learned potential took the relaxation's first steps, and DFT finished it. No distortion of lower symmetry was looked for, except any that an order of spins or orbitals brings, so the crystal may be unstable against one.", "The values with spin–orbit coupling rest on a further run, with no atom moved and the spins started along c. All the others leave it out.", "The hull is built from a list of measured and predicted phases of these elements, in the same method. Most of those were relaxed by a learned potential and then loosely by DFT, which in a few left the potential's cell as it was.", "The energies of the metals with a U, and of O₂, F₂ and Cl₂, each have a shift that is fitted to measured formation enthalpies.", "The density takes Pu's mass number as 244.", "A label such as Cs1 counts that element's sites, in the structure's order.", "The formation energy is relative to bcc Cs, Pu's fitted energy, solid I₂ and Cl₂'s fitted energy.", "Our list of phases has no other structure of this formula, so none was compared.", "The moments on plutonium are the spins alone, without the orbital moment, which opposes the spin and is usually as large or larger. The real moments on plutonium, and their order, may be quite different, or they may vanish.", "Plutonium has no stable isotope, so this crystal is radioactive.", "Its gap is called direct or indirect in the zone of the magnetic cell, which is twice as large as the crystal's primitive cell and folds its bands.", "The formation energy isn't corrected for spin–orbit coupling.", "In our tests on NpO₂ and PuO₂, the gap in r²SCAN+U was 0.9 to 1.4 eV too narrow (against the measured gaps in McCleskey et al., J. Appl. Phys. 113, 013515, 2013).", "r²SCAN+U can choose the wrong magnetic order, or give one to a crystal that really has none."], "caution": "Some of these results are doubtful; see the notes after them.", "structure": {"cell": {"a": 14.25, "b": 8.398, "c": 8.724, "beta": 126.68}, "sites": [["Cs", "2a", 0, 0, 0], ["Cs", "2a", 0.498, 0, 0.4538], ["Pu", "2a", 0.2433, 0, 0.706], ["I", "2a", 0.503, 0, 0.0097], ["I", "4b", 0.2269, 0.2464, 0.9405], ["I", "4b", 0.2717, 0.251, 0.49], ["Cl", "2a", 0.0215, 0, 0.4358]], "relaxed_in": "r²SCAN+U (U = 1 eV on Pu)", "before_relaxation": {"source": "a calculated one from the Alexandria database", "space_group": "I4mm", "cell": {"a": 8.589, "c": 11.755}, "sites": [["Cs", "4b", 0, 0.5, 0], ["Pu", "2a", 0, 0, 0.245], ["I", "2a", 0, 0, 0.5004], ["I", "8c", 0.2481, 0.2481, 0.2504], ["Cl", "2a", 0, 0, 0.0268]]}}, "values": {"formation_energy_eV_per_atom": -1.607, "energy_above_hull_meV_per_atom": 27, "band_gap_eV": 0.84, "gap_is_direct": false, "least_direct_gap_eV": 0.87, "density_g_per_cm3": 4.68, "volume_Å3_per_atom": 46.52, "magnetic_order": "antiferromagnetic", "kind_of_order_is_decided_in_this_method": true, "net_moment_μB_per_formula_unit": 0.0, "band_gap_with_spin_orbit_eV": 0.83, "dimensions_of_bonding": 3, "is_polar": true, "nearest_neighbours_Å": {"Pu–Cl": 2.58, "Pu–I": 3.0, "Cs–Cl": 3.63, "Cs–I": 3.92}, "neighbours": {"Cs1": "1 Cl at 3.63 Å and 10 I at 4.12 to 4.23 Å", "Cs2": "9 I at 3.92 to 4.31 Å and 2 Cl at 4.22 Å [1 more I at 4.81 Å]", "Pu": "1 Cl at 2.58 Å and 5 I (1 at 3.00, 2 at 3.01 and 2 at 3.02 Å) [PuClI₅ octahedron, angles 87 to 94°]", "I1": "1 Pu at 3.00 Å and 3 Cs (1 at 3.92 and 2 at 4.20 Å)", "I2 and I3": "1 Pu at 3.01 to 3.02 Å and 4 Cs at 4.02 to 4.31 Å", "Cl": "1 Pu at 2.58 Å and 3 Cs (1 at 3.63 and 2 at 4.22 Å)"}, "lowest_mixture_of_other_formulas": [{"formula": "Cs2PuI5", "space_group": "Pnma", "share_of_atoms": 0.622, "formation_energy_eV_per_atom": -1.673, "structure_is_from": "Alexandria"}, {"formula": "CsI3", "space_group": "Pnma", "share_of_atoms": 0.222, "formation_energy_eV_per_atom": -0.958, "structure_is_from": "the Materials Project"}, {"formula": "PuCl3", "space_group": "P6_3/m", "share_of_atoms": 0.118, "formation_energy_eV_per_atom": -2.461, "structure_is_from": "the Materials Project"}, {"formula": "Cs3PuCl6", "space_group": "C2/c", "share_of_atoms": 0.037, "formation_energy_eV_per_atom": -2.399, "structure_is_by_analogy": true}], "energy_above_that_mixture_meV_per_atom": 27}, "notes_on_the_results": {"notes": ["The crystal's relaxation began in space group I4mm with 9 atoms in the primitive cell, and didn't keep that symmetry.", "Occupations of the f shells' natural orbitals, out of 1 for each spin, with U = 1 eV on Pu: Pu, majority 0.99 × 4, 0.31, 0.27, 0.12 and minority 0.10, 0.09, 0.08, 0.03 × 2, 0.02, 0.00. These 5f orbitals are found without spin–orbit coupling, which would mix them, so the real states are combinations of them.", "The electrons with a U may settle in several states, and this is the lowest that a search found in this cell. The orbitals with a U have less symmetry than the starting structure, and the atoms were free to follow. An order of f orbitals can distort a crystal far more here than it really does.", "Spin–orbit coupling changes the gap by at most a third, and on average narrows the direct gaps by under a third of the least one, so the bands are taken not to be inverted by it."]}, "run_times": {"relaxation_and_ground_state": ["The learned potential PET-OMat, first guess at the structure, which DFT may not use (9 atoms): 10 s on 4 vCPUs (AMD EPYC).", "r²SCAN+U single point, 11 runs (spin-polarised): from 38 s (9 atoms, 3×3×3 k-mesh) to 3.2 min (9 atoms, 36 k-points, light settings) on 4 vCPUs, summing to 19 min.", "r²SCAN+U single point, 5 runs (spin-polarised): from 34 s (18 atoms, 18 k-points, light settings) to 2.0 min (18 atoms, 16 k-points, light settings) on 16 vCPUs, summing to 4.9 min.", "r²SCAN+U search for the lowest filling of the orbitals, 3 runs (spin-polarised, light settings): from 66 s (18 atoms, 4 k-points) to 11 min (9 atoms, 2×2×2 k-mesh) on 4 vCPUs, summing to 15 min.", "r²SCAN+U relaxation, 6 runs (spin-polarised): from 1.9 min (9 atoms, 105 k-points, 2 steps) to 19 min (9 atoms, 48 k-points, 15 steps) on 16 vCPUs, summing to 46 min.", "r²SCAN+U single point with band energies, 3 runs (18 atoms, spin-polarised): from 66 s (18 k-points, bands at 14 k-points) to 7.8 min (64 k-points, bands at 99 k-points) on 16 vCPUs (AMD EPYC), summing to 13 min.", "r²SCAN+U+SOC single point with band energies (18 atoms, 18 k-points, bands at 14 k-points): 9.2 min on 16 vCPUs (AMD EPYC).", "r²SCAN+U+SOC single point with band energies (18 atoms, 18 k-points, with a search for the band edges over many further k-points): 82 min on 32 vCPUs (Intel Xeon).", "Together these used 65 vCPU-hours."]}}